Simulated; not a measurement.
{"formula": "K2CuVSe4", "space_group": "Fddd", "property": "relaxed structure and formation energy", "method": {"name": "r²SCAN+rVV10", "program": "dft", "known_error": "On compounds with a large volume per atom in our tests, it missed measured formation enthalpies by 0.06 eV per atom and volumes by 1.7% on average. Its competing phases and elements may have used any of our builds. Put on one zero, their energies agreed within 0.13 meV per atom in nine of ten, but about one magnetic run in fifty ended in another state."}, "notes": ["A learned potential took the relaxation's first steps, and DFT finished it. No distortion of lower symmetry was looked for, except any that an order of spins or orbitals brings, so the crystal may be unstable against one.", "The hull is built from a list of measured and predicted phases of these elements, in the same method. Most of those were relaxed by a learned potential and then loosely by DFT, which in a few left the potential's cell as it was.", "In our tests the cohesive energies of 22 transition metals missed by 0.4 eV per atom on average, and a compound carries its elements' errors in proportion.", "The formation energy is relative to bcc K, fcc Cu, bcc V and trigonal Se.", "r²SCAN+rVV10 puts Cu's and Ag's filled d levels too high, so such a compound's gap is typically 0.6 to 1.1 eV too narrow, and can close."], "values": {"formation_energy_eV_per_atom": -1.044, "energy_above_hull_meV_per_atom": 0, "cohesive_energy_eV_per_atom": 3.76, "band_gap_eV": 1.16, "gap_is_direct": false, "least_direct_gap_eV": 1.37, "density_g_per_cm3": 3.95, "volume_Å3_per_atom": 26.7, "magnetic_order": "none", "dimensions_of_bonding": 3, "is_polar": false, "nearest_neighbours_Å": {"V–Se": 2.29, "Cu–Se": 2.4, "K–Se": 3.35}, "neighbours": {"K": "8 Se at 3.35 to 3.53 Å", "Cu": "4 Se at 2.40 Å and 2 V at 2.79 Å [CuSe₄ tetrahedron, angles 103 to 113°]", "V": "4 Se at 2.29 Å and 2 Cu at 2.79 Å [VSe₄ tetrahedron]", "Se": "1 V at 2.29 Å, 1 Cu at 2.40 Å (V–Se–Cu 73°) and 4 K at 3.35 to 3.53 Å"}, "shortest_distances_of_other_pairs_Å": {"K–Cu": 3.92, "K–V": 3.92}, "lowest_mixture_of_other_formulas": [{"formula": "K3VSe4", "space_group": "Pnma", "share_of_atoms": 0.5, "formation_energy_eV_per_atom": -1.254, "structure_is_from": "Alexandria"}, {"formula": "KCu2VSe4", "space_group": "Ama2", "share_of_atoms": 0.5, "formation_energy_eV_per_atom": -0.8, "structure_is_from": "the Materials Project"}], "energy_above_that_mixture_meV_per_atom": -17}, "measured": ["Measured at 293 K: a = 5.631 Å, b = 13.264 Å and c = 23.468 Å (Rumpf et al., European Journal of Solid State and Inorganic Chemistry 34, 1187, 1997; COD 4030900). The relaxed volume is 2.5% smaller. In the measured cell, the relaxed fractional coordinates put every atom within 0.13 Å of its measured place. One V atom's 4 nearest Se in the measured crystal lie at a mean of 2.23 Å, and in the relaxed one the same atoms lie at a mean of 2.29 Å. Either the calculation or the measurement may be at fault, since published coordinates are often much less sure than the cell.", "Measured: volume 27.39 Å³/atom (293 K, diffraction)."], "structure": {"origin_choice": 2, "cell": {"a": 5.588, "b": 13.163, "c": 23.234}, "sites": [["K", "16g", 0.125, 0.125, 0.4444], ["Cu", "8a", 0.125, 0.125, 0.125], ["V", "8b", 0.125, 0.125, 0.625], ["Se", "32h", 0.109, 0.2736, 0.9322]], "relaxed_in": "r²SCAN+rVV10", "before_relaxation": {"source": "a measured one from the Crystallography Open Database", "space_group": "Fddd", "origin_choice": 2, "cell": {"a": 5.631, "b": 13.264, "c": 23.468}, "sites": [["K", "16g", 0.125, 0.125, 0.445], ["Cu", "8a", 0.125, 0.125, 0.125], ["V", "8b", 0.125, 0.125, 0.625], ["Se", "32h", 0.1076, 0.2829, 0.9319]]}}, "notes_on_the_results": {"notes": ["Through its 4 Se, Cu shares edges with 2 V. Through its 4 Se, V shares edges with 2 Cu. That count leaves out K.", "No other structure of this formula was found to lie lower.", "The relaxed crystal is itself among the listed phases, one from the Materials Project, and the Materials Project or the COD lists a sample in its space group.", "No moments survive from a start with parallel spins.", "The band gap is indirect, from a point near k = (0.48, 0, 0.16) to the zone-boundary point k = (0, 0, 1). The least direct gap lies at a point near k = (0.46, 0, 0). Here k is in the reciprocal axes of the conventional cell."]}, "run_times": {"relaxation_and_ground_state": ["r²SCAN+rVV10 single point (16 atoms, 20 k-points, spin-polarised): 24 s on 4 vCPUs (AMD EPYC).", "r²SCAN+rVV10 single point (16 atoms, 120 k-points): 13 s on 16 vCPUs (AMD EPYC).", "r²SCAN+rVV10 relaxation (16 atoms, 20 k-points, 6 steps): 13 s on 16 vCPUs (AMD EPYC).", "r²SCAN+rVV10 single point with band energies, 2 runs (16 atoms, 20 k-points): 10 s (bands at 28 k-points) and 15 s (bands at 43 k-points) on 16 vCPUs (AMD EPYC).", "r²SCAN+rVV10 single point with band energies (16 atoms, 20 k-points, bands at 11 k-points): 18 s on 4 vCPUs (AMD EPYC).", "Together these used 16 vCPU-minutes."]}}